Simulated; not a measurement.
{"formula": "Pt2PdGa", "space_group": "Fmmm", "property": "orbital make-up of the electronic states", "method": {"name": "r²SCAN, with Löwdin's projections of the states", "program": "our DFT code", "known_error": "In our tests on 61 crystals, our DFT code and VASP agreed within 0.05 eV on a centre and 1 point on a share nine times in ten, but another choice of orbitals often changes a share by 10 to 60% of itself, and typically moves a centre by 0.1 eV, or by 0.3 for an early metal's d and 0.7 for a metal's p."}, "notes": ["Our DFT code projects the states on free atoms' orbitals, made orthogonal by Löwdin's method, and our own script averages over energy, so counts and shares are approximate.", "A shell's centre is the mean energy of the middle 80% of its filled states, over all its element's atoms, and its marks are the means around their 10% and 90% points. Its count includes its share of the bonds, so a formally empty shell has one too.", "Energies are from the Fermi level, and states are counted down to −12 eV, or −17 for Ga 4s and Ga 4p. A shell may have gaps between its marks, so its centre is a mean and needn't be a level. Weight in a distant band can pull a mark far out, and the centre too.", "Densities of states are of both spins, and are converged to about 5%, except beside narrow peaks and in dips. Those at the Fermi level are averaged over about 0.1 eV, so beside a steep edge they take in its tail.", "The rest of the states lies in shells that aren't named, such as most elements' outer s, or in no orbital, as between the atoms. Most metals' empty p shells aren't projected on, so their neighbours' counts and shares take in part of that weight.", "These states are calculated without spin–orbit coupling, which would split Pt 5d."], "structure": {"cell": {"a": 7.638, "b": 7.8, "c": 7.992}, "sites": [["Pt", "8f", 0.25, 0.25, 0.25], ["Pt", "8h", 0, 0.2034, 0], ["Pd", "8g", 0.3014, 0, 0], ["Ga", "8i", 0, 0, 0.2464]], "relaxed_in": "r²SCAN", "starting_structure": "a calculated one from the Alexandria database"}, "values": {"filled_shells": {"Pt 5d": {"electrons_per_atom": 9.0, "centre_eV": -3.12, "lower_mark_eV": -5.5, "upper_mark_eV": -0.9}, "Pd 4d": {"electrons_per_atom": 9.2, "centre_eV": -2.98, "lower_mark_eV": -5.3, "upper_mark_eV": -0.9}, "Ga 4s": {"electrons_per_atom": 1.2, "centre_eV": -7.03, "lower_mark_eV": -9.3, "upper_mark_eV": -1.0}, "Ga 4p": {"electrons_per_atom": 2.1, "centre_eV": -4.46, "lower_mark_eV": -7.1, "upper_mark_eV": -1.4}}, "states_at_the_fermi_level_per_eV_per_atom": 0.57, "mean_states_per_eV_per_atom_in_ranges_from_the_fermi_level": {"−1.5 to 0 eV": 1.04, "−0.3 to 0 eV": 0.64, "0 to 0.3 eV": 0.48, "0 to 1.5 eV": 0.28}, "shares_at_the_fermi_level_percent": {"Pt 5d": 55, "Pd 4d": 27, "Ga 4p": 5, "Ga 4s": 5, "the rest": 8}, "states_at_the_fermi_level_per_eV_per_atom_of_its_element": {"Pt 5d": 0.62, "Pd 4d": 0.62, "Ga 4s": 0.11, "Ga 4p": 0.12}}, "ground_state": {"method": "r²SCAN", "program": "our DFT code", "energy_above_hull_meV_per_atom": 2, "magnetic_order": "none"}, "notes_on_the_results": {"notes": ["Within 1.5 eV of the Fermi level the density of states, per eV and atom and averaged over about 0.1 eV, is highest (1.47) at −1.15 eV. Within 1.5 eV of the Fermi level it is lowest (0.10) at +0.85 eV."]}, "run_times": {"this_property": ["Our DFT code, r²SCAN single point with density of states (8 atoms, 9×9×9 k-mesh, 17×17×17 k-mesh for the density of states): 33 s on 16 vCPUs (AMD EPYC)."]}}